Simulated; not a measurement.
{"formula": "VP3O9", "space_group": "Cc", "property": "vacancy", "of": {"defect": "V vacancy", "site": ["V", "4a", 0, 0.0796, 0], "charge": 0}, "method": {"name": "r²SCAN+U (U = 1 eV on V) supercell, relaxed in a fixed cell", "program": "dft", "known_error": ""}, "notes": ["It is in a ferromagnetic supercell of 78 atoms that repeats every 9.5 Å.", "With a U, the energy of elemental V has a shift that is fitted to measured formation enthalpies.", "In the compound the chemical potential of V is at most its element's, and wherever it is lower, the vacancy costs less by as much.", "Only the neutral defect was calculated, though in a crystal with a gap a charged one may cost less.", "An element's sites are numbered in the order in which the structure lists them.", "The remaining notes are on the crystal's structure and ground state.", "In our tests on oxides, the gap in r²SCAN with a U missed measured ones by 0.5 eV on average, and was about as often too wide as too narrow.", "r²SCAN+U can choose the wrong magnetic order, or give one to a crystal that really has none."], "caution": "The crystal's structure or ground state is in some doubt; see the notes after the results.", "structure": {"cell": {"a": 13.242, "b": 19.169, "c": 9.473, "beta": 127.19}, "sites": [["V", "4a", 0, 0.0796, 0], ["V", "4a", 0.0034, 0.4116, 0.0035], ["V", "4a", 0.4812, 0.2553, 0.9666], ["P", "4a", 0.1287, 0.1958, 0.303], ["P", "4a", 0.1294, 0.1365, 0.8091], ["P", "4a", 0.146, 0.4728, 0.8382], ["P", "4a", 0.2253, 0.3552, 0.7098], ["P", "4a", 0.2529, 0.3135, 0.2546], ["P", "4a", 0.2653, 0.0197, 0.7743], ["P", "4a", 0.348, 0.1369, 0.6541], ["P", "4a", 0.3522, 0.1978, 0.1529], ["P", "4a", 0.3651, 0.4691, 0.6807], ["O", "4a", 0.0179, 0.214, 0.2987], ["O", "4a", 0.0283, 0.1094, 0.818], ["O", "4a", 0.0476, 0.4644, 0.8666], ["O", "4a", 0.0914, 0.1703, 0.6419], ["O", "4a", 0.0987, 0.163, 0.1381], ["O", "4a", 0.1295, 0.4695, 0.2211], ["O", "4a", 0.1288, 0.3086, 0.5641], ["O", "4a", 0.1343, 0.3374, 0.083], ["O", "4a", 0.1534, 0.0183, 0.1232], ["O", "4a", 0.1548, 0.4007, 0.7652], ["O", "4a", 0.22, 0.2609, 0.3525], ["O", "4a", 0.2177, 0.1445, 0.4625], ["O", "4a", 0.2171, 0.1897, 0.9669], ["O", "4a", 0.2282, 0.076, 0.8579], ["O", "4a", 0.2639, 0.4083, 0.6202], ["O", "4a", 0.2824, 0.4761, 0.0251], ["O", "4a", 0.3285, 0.0616, 0.7017], ["O", "4a", 0.3343, 0.2702, 0.2151], ["O", "4a", 0.3403, 0.3667, 0.3878], ["O", "4a", 0.34, 0.324, 0.873], ["O", "4a", 0.3565, 0.1887, 0.7781], ["O", "4a", 0.3678, 0.0209, 0.4307], ["O", "4a", 0.374, 0.1422, 0.278], ["O", "4a", 0.3978, 0.499, 0.8497], ["O", "4a", 0.4524, 0.2095, 0.1293], ["O", "4a", 0.4557, 0.1355, 0.6435], ["O", "4a", 0.4736, 0.4459, 0.6845]], "relaxed_in": "r²SCAN+U (U = 1 eV on V)", "starting_structure": "a measured one from the Crystallography Open Database"}, "values": {"formation_energy_with_its_atom_put_in_its_element_eV": 9.81, "element_as": "V's fitted energy", "change_of_net_moment_muB": -5.0}, "ground_state": {"method": "r²SCAN+U", "program": "dft", "energy_above_hull_meV_per_atom": 0, "magnetic_order": "ferromagnetic", "kind_of_order_is_decided_in_this_method": false}, "notes_on_the_results": {"notes": ["Of the sites that DFT relaxed, the cheapest is V1.", "Relaxing moves the nearest atoms: 6 O by 0.23 Å outwards on average. The distances that shorten by 0.4 Å or more, to under 3.6 Å, are 1 O–O from 3.60 to 3.20 Å and 1 O–O from 3.79 to 3.36 Å.", "The crystal's gap in r²SCAN+U is 1.62 eV, and the vacancy leaves 6.0 empty states in it, about 0.7 eV above the valence band. Further empty levels lie down to about 0.2 eV under the conduction band.", "If V's charge in the crystal is +3, as was assumed, its vacancy leaves three holes. A U can hold them on single atoms, so relaxations were started with them on chosen atoms, and with none chosen. In the lowest, they go mainly to 1 V at 5.3 Å and 2 V at 5.6 Å from the empty site. The moment within those atoms' spheres is 0.8 μB, against 1.5 to 1.6 in the crystal. Every start ended in that state. No start put a lone hole on a single anion. Other placements may be lower.", "A learned potential (PET-OMat) gave DFT its first guesses. It also pushed the atoms around this vacancy to look for other minima, and the lowest that it reached in that way led DFT to the form that counts. Such a search can miss a still lower one. Five further starting structures for DFT, on one of the sites, had a new bond or two between the vacancy's anions, or one anion moved into the empty site. Those gave no clearly lower form. Also relaxed: V1 from its first guess, 0.05 eV higher (its largest move is O's 1.08 Å); V2, 0.08 eV higher (its largest move is O's 1.08 Å); V3, 0.09 eV higher (its largest move is O's 0.66 Å).", "The remaining notes are on the crystal's structure and ground state.", "The magnetic order is undecided, since the lowest states are too close to rank with confidence."]}, "run_times": {"this_property": ["The learned potential PET-OMat, relaxations of a supercell with a vacancy (77 atoms, 3 defect positions): 9.4 min on 16 vCPUs (AMD EPYC).", "r²SCAN+U relaxation in a fixed cell, 19 runs (6 k-points, spin-polarised): from 63 s (77 atoms, 10 steps) to 7.2 min (77 atoms, 26 steps) on 16 vCPUs, summing to 67 min.", "r²SCAN+U single point, 6 runs (spin-polarised): from 66 s to 99 s (both of those: 77 atoms, 16 k-points) on 16 vCPUs (Intel Xeon), summing to 7.9 min.", "Together these used 23 vCPU-hours.", "Its runs, timed or not, include those on the perfect crystal, but not any shared ones behind its element's energy."]}}